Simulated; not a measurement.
{"series": "Core levels after a step on α-cristobalite SiO₂(101) with 4.9 single silanols per nm²: first GaMe₃ binds at O–H and loses Me as CH₄; then H₂O replaces the grafted group's Me with OH, releasing CH₄ (twice); and in this step HfL₄ binds at the grafted group's O–H and loses L as HL", "what_changes": "the ligand L", "about": "These values are gathered from the members' own records, and the series may have further members that aren't given here. A pair of members is compared in the methods that have both. The methods disagree on it if two put it in opposite orders, each by more than any stated margin, and it's otherwise too close to tell if one is within that margin. Signs are counted likewise. A percentage is null where the mean size is within the margin. Agreement between methods doesn't show that they're right.", "quantities": [{"quantity": "Ga 2p3/2 binding energy from the clean face's vacuum level, in eV", "methods_and_checks": ["Plane-wave PAW DFT in VASP 6.6.1, as the difference of total energies with and without a core hole, corrected on a surface for the hole's periodic images. Each functional takes the same structure, which r²SCAN+rVV10 in our DFT code relaxed, mostly from a learned potential's proposal. Each element's binding energies are tied to one measured line, so the functionals' agreement on their size shows little, and it's their changes between members that test them. The runs have a frozen core, and on our test molecules r²SCAN's 2p shifts of Al, Si, P and S were on average 6 to 7% larger than all-electron PySCF's, by up to 0.6 eV, and some metals' were off by as large a share or more. A small shift whose initial- and final-state parts nearly cancel can be off by a larger one. A member with unlike atoms of an element gives the sort that its note names. Unless the quantity names an element, that atom can be of another element from one member to the next, as the one that binds comes first. Outside metals each face has its own zero, its vacuum level, so a change of binding energy between faces includes that of their potentials, and spectra wouldn't show it as it stands. Members can differ in their site and coverage, and their own records have the known errors."], "members": [{"member": "Cl", "note": "2p3/2 of Ga in Cl3GaH2HfO2, bonded to 2 O, and to 2 O of the surface; its sort is unchecked against measurements", "r²SCAN": 1124.2, "HSE06": 1124.35, "PBEsol": 1123.97}, {"member": "NMe₂", "note": "2p3/2 of Ga in C6H20GaHfN3O2, bonded to 2 O and N, and to 2 O of the surface; its own record has a doubt; its sort is unchecked against measurements", "r²SCAN": 1122.99, "HSE06": 1123.14, "PBEsol": 1122.77}], "agreement": {"margin": 0.1, "all methods": {"on_each_member's_sign": {"agree": 2, "disagree": 0}, "on_each_pair's_order": {"agree": 1, "disagree": 0}}, "HSE06 against r²SCAN": {"on_each_member's_sign": {"agree": 2, "disagree": 0}, "on_each_pair's_order": {"agree": 1, "disagree": 0}, "mean_difference": 0.15, "mean_absolute_difference_as_percent_of_the_mean_size": 0.0, "mean_absolute_difference_in_changes_between_members_as_percent_of_their_mean_size": 0.0}, "PBEsol against r²SCAN": {"on_each_member's_sign": {"agree": 2, "disagree": 0}, "on_each_pair's_order": {"agree": 1, "disagree": 0}, "mean_difference": -0.225, "mean_absolute_difference_as_percent_of_the_mean_size": 0.0, "mean_absolute_difference_in_changes_between_members_as_percent_of_their_mean_size": 0.8}}}, {"quantity": "Hf 4f7/2 binding energy from the clean face's vacuum level, in eV", "methods_and_checks": ["Plane-wave PAW DFT in VASP 6.6.1, as the difference of total energies with and without a core hole, corrected on a surface for the hole's periodic images. Each functional takes the same structure, which r²SCAN+rVV10 in our DFT code relaxed, mostly from a learned potential's proposal. Each element's binding energies are tied to one measured line, so the functionals' agreement on their size shows little, and it's their changes between members that test them. The runs have a frozen core, and on our test molecules r²SCAN's 2p shifts of Al, Si, P and S were on average 6 to 7% larger than all-electron PySCF's, by up to 0.6 eV, and some metals' were off by as large a share or more. A small shift whose initial- and final-state parts nearly cancel can be off by a larger one. A member with unlike atoms of an element gives the sort that its note names. Unless the quantity names an element, that atom can be of another element from one member to the next, as the one that binds comes first. Outside metals each face has its own zero, its vacuum level, so a change of binding energy between faces includes that of their potentials, and spectra wouldn't show it as it stands. Members can differ in their site and coverage, and their own records have the known errors."], "members": [{"member": "Cl", "note": "4f7/2 of Hf in Cl3GaH2HfO2, bonded to 2 O and 3 Cl; its sort is unchecked against measurements", "r²SCAN": 23.61, "HSE06": 23.64, "PBEsol": 23.19}, {"member": "NMe₂", "note": "4f7/2 of Hf in C6H20GaHfN3O2, bonded to 3 N and O, and to 2 O of the surface; its own record has a doubt; its sort is unchecked against measurements", "r²SCAN": 21.42, "HSE06": 21.43, "PBEsol": 21.06}], "agreement": {"margin": 0.1, "all methods": {"on_each_member's_sign": {"agree": 2, "disagree": 0}, "on_each_pair's_order": {"agree": 1, "disagree": 0}}, "HSE06 against r²SCAN": {"on_each_member's_sign": {"agree": 2, "disagree": 0}, "on_each_pair's_order": {"agree": 1, "disagree": 0}, "mean_difference": 0.02, "mean_absolute_difference_as_percent_of_the_mean_size": 0.1, "mean_absolute_difference_in_changes_between_members_as_percent_of_their_mean_size": 0.9}, "PBEsol against r²SCAN": {"on_each_member's_sign": {"agree": 2, "disagree": 0}, "on_each_pair's_order": {"agree": 1, "disagree": 0}, "mean_difference": -0.39, "mean_absolute_difference_as_percent_of_the_mean_size": 1.7, "mean_absolute_difference_in_changes_between_members_as_percent_of_their_mean_size": 2.7}}}, {"quantity": "O 1s binding energy from the clean face's vacuum level, in eV", "methods_and_checks": ["Plane-wave PAW DFT in VASP 6.6.1, as the difference of total energies with and without a core hole, corrected on a surface for the hole's periodic images. Each functional takes the same structure, which r²SCAN+rVV10 in our DFT code relaxed, mostly from a learned potential's proposal. Each element's binding energies are tied to one measured line, so the functionals' agreement on their size shows little, and it's their changes between members that test them. The runs have a frozen core, and on our test molecules r²SCAN's 2p shifts of Al, Si, P and S were on average 6 to 7% larger than all-electron PySCF's, by up to 0.6 eV, and some metals' were off by as large a share or more. A small shift whose initial- and final-state parts nearly cancel can be off by a larger one. A member with unlike atoms of an element gives the sort that its note names. Unless the quantity names an element, that atom can be of another element from one member to the next, as the one that binds comes first. Outside metals each face has its own zero, its vacuum level, so a change of binding energy between faces includes that of their potentials, and spectra wouldn't show it as it stands. Members can differ in their site and coverage, and their own records have the known errors."], "members": [{"member": "Cl", "note": "1s of O in Cl3GaH2HfO2, bonded to H, Ga and Hf; the mean of 1 at 538.18 and 1 at 538.98 in r²SCAN; its sort is unchecked against measurements", "r²SCAN": 538.58, "HSE06": 538.6, "PBEsol": 538.55}, {"member": "NMe₂", "note": "1s of O in C6H20GaHfN3O2, bonded to H, Hf and Ga; its own record has a doubt; its sort is unchecked against measurements", "r²SCAN": 536.6, "HSE06": 536.58, "PBEsol": 536.58}], "agreement": {"margin": 0.1, "all methods": {"on_each_member's_sign": {"agree": 2, "disagree": 0}, "on_each_pair's_order": {"agree": 1, "disagree": 0}}, "HSE06 against r²SCAN": {"on_each_member's_sign": {"agree": 2, "disagree": 0}, "on_each_pair's_order": {"agree": 1, "disagree": 0}, "mean_difference": 0.0, "mean_absolute_difference_as_percent_of_the_mean_size": 0.0, "mean_absolute_difference_in_changes_between_members_as_percent_of_their_mean_size": 2.0}, "PBEsol against r²SCAN": {"on_each_member's_sign": {"agree": 2, "disagree": 0}, "on_each_pair's_order": {"agree": 1, "disagree": 0}, "mean_difference": -0.025, "mean_absolute_difference_as_percent_of_the_mean_size": 0.0, "mean_absolute_difference_in_changes_between_members_as_percent_of_their_mean_size": 0.5}}}, {"quantity": "shift from the substrate's own line, of a surface atom that the species has changed, in eV", "methods_and_checks": ["Plane-wave PAW DFT in VASP 6.6.1, as the difference of total energies with and without a core hole, corrected on a surface for the hole's periodic images. Each functional takes the same structure, which r²SCAN+rVV10 in our DFT code relaxed, mostly from a learned potential's proposal. Each element's binding energies are tied to one measured line, so the functionals' agreement on their size shows little, and it's their changes between members that test them. The runs have a frozen core, and on our test molecules r²SCAN's 2p shifts of Al, Si, P and S were on average 6 to 7% larger than all-electron PySCF's, by up to 0.6 eV, and some metals' were off by as large a share or more. A small shift whose initial- and final-state parts nearly cancel can be off by a larger one. A member with unlike atoms of an element gives the sort that its note names. Unless the quantity names an element, that atom can be of another element from one member to the next, as the one that binds comes first. Outside metals each face has its own zero, its vacuum level, so a change of binding energy between faces includes that of their potentials, and spectra wouldn't show it as it stands. Members can differ in their site and coverage, and their own records have the known errors."], "members": [{"member": "Cl", "note": "1s of surface O bonded to Si, and to Ga of the species; its sort is unchecked against measurements", "r²SCAN": -0.92, "HSE06": -0.91, "PBEsol": -0.88}, {"member": "NMe₂", "note": "1s of surface O bonded to Si, and to Ga of the species; its own record has a doubt; its sort is unchecked against measurements", "r²SCAN": -1.7, "HSE06": -1.71, "PBEsol": -1.64}], "agreement": {"margin": 0.1, "all methods": {"on_each_member's_sign": {"agree": 2, "disagree": 0}, "on_each_pair's_order": {"agree": 1, "disagree": 0}}, "HSE06 against r²SCAN": {"on_each_member's_sign": {"agree": 2, "disagree": 0}, "on_each_pair's_order": {"agree": 1, "disagree": 0}, "mean_difference": 0.0, "mean_absolute_difference_as_percent_of_the_mean_size": 0.8, "mean_absolute_difference_in_changes_between_members_as_percent_of_their_mean_size": 2.6}, "PBEsol against r²SCAN": {"on_each_member's_sign": {"agree": 2, "disagree": 0}, "on_each_pair's_order": {"agree": 1, "disagree": 0}, "mean_difference": 0.05, "mean_absolute_difference_as_percent_of_the_mean_size": 3.8, "mean_absolute_difference_in_changes_between_members_as_percent_of_their_mean_size": 2.6}}}]}